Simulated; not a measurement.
{"formula": "MgFeRu2C", "space_group": "P4/mmm", "property": "magnetocrystalline anisotropy and orbital moments", "method": {"name": "r²SCAN with spin–orbit coupling, in the projected form, by second variation, summed by tetrahedra", "program": "dft", "known_error": "On 20 ferromagnetic metals in our tests, given their measured structures and orders, it had the measured easy direction for 16 and the anisotropy constant within a factor of two for 10, but another order can reverse its sign. r²SCAN has no unique form for spins that can tilt. On 60 random magnets with small cells, in the DFT code but with smearing, older PAW data and coarser k-meshes, the spin–orbit part in its multicollinear form, which we trust less, differed from the projected form's by a median of 21%, and had the other sign for 6. In the projected form, second variation came within 10% of self-consistent runs for 56 of the 58 of those that had both."}, "notes": ["The anisotropy is for 0 K, and includes the dipolar energy. We haven't tested the orbital moments against measurements.", "The remaining notes are on the crystal's structure and ground state.", "r²SCAN puts the magnetic metals Cr, Fe and Co too low in energy beside many of their compounds, so one that has been made can seem unstable, most of all where that element is among its competing phases.", "r²SCAN can give a metal moments that are too large, or that the real one lacks, and can choose the wrong order."], "caution": "Some of these results are doubtful; see the notes after them.", "values": {"anisotropy_constant_MJ_per_m3": -0.14, "anisotropy_energy_meV_per_magnetic_atom": -0.055, "easy_plane_at_right_angles_to": "c", "direction_is_clear_of_the_k_point_error": false, "orbital_moments_μB": {"spins along c": {"Fe": 0.065, "C": 0.001}, "spins along a": {"Fe": 0.051, "C": -0.003}}}, "structure": {"cell": {"a": 4.068, "c": 3.811}, "sites": [["Mg", "1a", 0, 0, 0], ["Fe", "1c", 0.5, 0.5, 0], ["Ru", "2e", 0, 0.5, 0.5], ["C", "1d", 0.5, 0.5, 0.5]], "relaxed_in": "r²SCAN", "starting_structure": "a calculated one from the Alexandria database"}, "ground_state": {"method": "r²SCAN", "program": "dft", "energy_above_hull_meV_per_atom": 61, "magnetic_order": "antiferromagnetic"}, "notes_on_the_results": {"notes": ["In the calculated order, spins are parallel out to 3.81 Å, and opposed in all of the Fe–Fe pairs at 4.07 Å and in all at 5.57 Å. The real crystal's pattern can be another.", "Spin–orbit coupling is added to the collinear state by second variation. In r²SCAN the spin moments within atomic spheres are Fe ±2.49, C ±0.04 μB.", "The spins come out lying in the plane at right angles to c. Along c they cost 0.055 meV per magnetic atom more, so K = −0.139 MJ/m³, to within about 0.087 from the k-points and how they are summed. K is too near its error, so which direction is easier isn't settled.", "In meV per magnetic atom, the energy along a less that along c is made of −0.146 from spin–orbit coupling in second variation with smearing, +0.069 from removing the smearing and +0.023 from the dipolar fields between the atoms (without a sample's shape). Half the change in each element's spin–orbit energy is Mg −0.001, Fe −0.566, Ru +0.446, C −0.001. That splits what two elements cause together equally between them, and would add up to the first part if second order were exact.", "Orbital moments are means over a site's atoms, projected on orthogonalised (Löwdin) atomic orbitals, in second variation, and positive where parallel to the atom's spin.", "The elements' parts nearly cancel, so second variation may be far off a self-consistent result.", "The dipolar part is summed over the spin density of the run without spin–orbit coupling. It leaves out each atom's field on itself, taking an atom to be all the points that lie nearest to it. With touching spheres as the atoms, it would be +0.011 meV per magnetic atom, in place of +0.023.", "In its projected form, r²SCAN sees the spin density only along the direction that is being tested, so a tilt of the spins away from that direction has no exchange field.", "The finest k-mesh has 11,664 points. The directions' energies are summed on it by tetrahedra, which have no smearing but converge more slowly with the k-mesh. The density, the spin and orbital moments and the elements' shares have a Gaussian smearing of 0.1 eV. The PAW data and the cutoff, of 561 eV, are the defaults of the DFT code."]}, "run_times": {"this_property": ["r²SCAN single point (10 atoms, 432 k-points, spin-polarised): 20 s on 4 vCPUs (Intel Xeon).", "NumPy and SciPy, dipolar sum over the spin density: 6 s on 4 vCPUs (Intel Xeon).", "r²SCAN single point with force-theorem magnetic anisotropy, continued from the converged state, 2 runs (10 atoms, 432 k-points, spin-polarised): 2.9 min (3,456-point k-mesh for the non-self-consistent bands) and 6.1 min (11,664-point k-mesh for the non-self-consistent bands) on 4 vCPUs (Intel Xeon).", "Together these used 38 vCPU-minutes."]}}